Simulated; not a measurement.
{"formula": "CrAgAl2", "space_group": "P4/mmm", "property": "plasma frequency and Fermi velocity", "method": {"name": "r²SCAN", "program": "The DFT code and BoltzTraP2 26.3.1", "known_error": "In our tests on 28 metals, its plasma frequencies missed the measured ones by 13% in the median and were mostly too high, most of all in the magnets Fe and FeSn, at 1.7 and 2.6 times the measured."}, "notes": ["BoltzTraP2 interpolated the bands from 180 irreducible k-points. The sums over the Fermi surface are at 300 K, without spin–orbit coupling. The plasma frequency is Drude's, unscreened. All electrons are taken to have one mean free path λ, which isn't calculated. Correlations that make electrons heavier are left out.", "These are the figures of the magnetic order that is given, and can change much with that order.", "The remaining notes are on the crystal's structure and ground state.", "r²SCAN puts the magnetic metals Cr, Fe and Co too low in energy beside many of their compounds, so one that has been made can seem unstable, most of all where that element is among its competing phases.", "r²SCAN can give a metal moments that are too large, or that the real one lacks, and can choose the wrong order."], "values": {"plasma_frequency_eV": 4.07, "rms_fermi_velocity_1e5_m_per_s": 6.31, "resistivity_times_mean_free_path_1e-16_ohm_m2": 19.3, "lowest_plasma_frequency_eV": 4.02, "highest_plasma_frequency_eV": 4.09, "resistivity_times_mean_free_path_along_best_axis_1e-16_ohm_m2": 19.1, "resistivity_times_mean_free_path_along_worst_axis_1e-16_ohm_m2": 19.9}, "structure": {"cell": {"a": 2.929, "c": 7.034}, "sites": [["Cr", "1a", 0, 0, 0], ["Ag", "1b", 0, 0, 0.5], ["Al", "2h", 0.5, 0.5, 0.2256]], "relaxed_in": "r²SCAN", "starting_structure": "a calculated one from the Alexandria database"}, "ground_state": {"method": "r²SCAN", "program": "dft", "energy_above_hull_meV_per_atom": 84, "magnetic_order": "antiferromagnetic"}, "notes_on_the_results": {"notes": ["The plasma frequency is 4.09 eV in the ab plane and 4.02 along c, with a root mean square of 4.07. On their own k-mesh, these sums have 0.24 states per eV and atom at the Fermi level.", "The resistivity times λ is 19.1 × 10⁻¹⁶ Ω m² in the ab plane and 19.9 along c, with a harmonic mean of 19.3."]}, "run_times": {"this_property": ["r²SCAN single point with band energies, 3 runs (8 atoms, 1,728 k-points, spin-polarised): from 14 s (bands at 77 k-points) to 19 s (bands at 320 k-points) on 16 vCPUs (AMD EPYC), summing to 48 s.", "BoltzTraP2, band interpolation and Boltzmann transport, 2 runs (8 atoms, 6 bands): 10 s (180 irreducible k-points) and 11 s (77 irreducible k-points) on 4 vCPUs (AMD EPYC).", "Together these used 14 vCPU-minutes."]}}